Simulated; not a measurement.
{"kind": "the pinning of a ferroelectric domain wall by a point defect", "material": "HfO₂", "phase": "the polar orthorhombic phase (Pca2₁), with its long axis a, its polar and spacer layers of oxygen stacked along b, and its polar axis c. Its non-polar parent is taken as the cubic fluorite", "condition": "a bulk crystal strained across its polar axis, by +1% in both directions, with c relaxed, as in a film", "wall": "180° wall on (010), with the tetragonal pattern reversed and the polar layers in register, which is locally Pbca", "domains": "B is A under the operation (a,b,−c) about a cation's site of the cubic fluorite. The tetragonal pattern is the oxygen columns' alternating shift along a.", "route": "As the wall moves, the threefold oxygens pass through the cations' plane, into the next tetrahedron along c. A layer that is half switched shears towards the monoclinic phase, and isn't counted as a form of this wall.", "defect": "Si in place of Hf, neutral", "site": "at (0, 0, 0) of the non-polar parent's cell", "method": "Plane-wave PAW DFT at 0 K, with no applied field and no zero-point energy, in our DFT code, whose builds are named with the runs below. The main method is r²SCAN+rVV10, on whose forces the structures were relaxed. The periodic cell has 168 sites and two walls, and is 35 Å long. Its vectors are held at the clean cell's, midway through a step. The defect repeats every 7.3 Å along the wall, one to 53 Å², and every energy is for that area. One wall was put at 4 places, 5.1 Å apart. At each, the defect began on its own site, wherever the switching had carried that, and its diffusion wasn't searched. Deep in a domain the defect lies 11.4 Å or more from either wall. Each time DFT relaxed it, the learned potential PET-MAD then relaxed 11 shaken copies, and DFT tried the lowest other forms that it found, and those from the wall's other places, if any. PET-MAD also relaxed up to 8 starts each time with one nearby oxygen moved by about 1 Å. DFT tried up to three low forms from those, and any like forms from the other places, short of a hop, which lowered none of the structures. A wall's stated distance leaves out any slide or lean of under a fifth of a step. At its lowest place, the host's moves and any empty site count from a clean cell whose wall lies only about there, which can shift them by 0.1 Å or more. A climbing elastic band joins each place to the next. It began on the clean wall's path, and on another too where PET-MAD found a lower one from other orders of the moving rows. The values in r²SCAN, PBEsol, LDA and HSE06 are single points on the main method's structures, stretched to each one's own lattice, which tend to agree better than separate relaxations would. Our DFT code's energies are on a shifted 2×2×1 k-mesh, at a cutoff of 540 eV (510 in HSE06). Its search for lower electronic states was on for each of those points, which were closed shells, without spin.", "numerical_checks": "For 55 cases in AlN, GaN and ZnO, a cell of 1.5 or 2 times the area, with longer columns, changed 54 bindings by 0.012 eV on average (7% of their mean size, and 0.15 eV at most, though some under 0.04 eV rose by half or more), and one by 0.22 eV, or 46% (GaN's N vacancy with a charge of +3, which took another form in the wider cell). But the barrier through the defect, less the clean wall's, fell in 46 of the 47 that have one, on average by about 100% of its mean size, and in nine enough to change its sign. For three defects in PbTiO₃, at 2.25 times the area, those two changes were 27% and 87%. For six at HfO₂'s Pbca wall, at twice the area, they were 7% and 104%, and for a charged vacancy the second changed sign. At another of HfO₂'s (010) walls three bindings fell by 8 to 38%, most for a charged vacancy that had held the wall partway through a step. So barriers, and such bindings, hold only for the cell that is named. Other walls of fluorites, and the niobates, hadn't been compared so. In 16 cases VASP's bindings on the same structures differed by 4% on average. Three times as many shaken copies changed none of 15 defects in AlN, HfO₂ and PbTiO₃ by over 1 meV, but shakes can miss a lower form altogether. Only fluorites can have had such starts, and the method says if they did. ", "series": ["The 180° wall on (010), with the tetragonal pattern reversed and the polar layers in register, which is locally Pbca, moving so that the threefold oxygens pass through the cations' plane, into the next tetrahedron along c, in HfO₂, a bulk crystal strained across its polar axis, by +1% in both directions, with c relaxed, as in a film, with a defect at (0, 0, 0) of the non-polar parent's cell, in a supercell of 168 sites, changing the defect", "The 180° wall on (010), with the tetragonal pattern reversed and the polar layers in register, which is locally Pbca, moving so that the threefold oxygens pass through the cations' plane, into the next tetrahedron along c, in HfO₂, with Si in place of Hf, neutral, at (0, 0, 0) of the non-polar parent's cell, changing the biaxial strain"], "lab_check": "No measured wall energy, barrier or binding energy was found for HfO₂ or ZrO₂, so these values are unchecked. Of the first twelve 180° walls calculated in Hf₀.₅Zr₀.₅O₂, the main method's lowest is the one that is locally Pbca, which is the one that has been imaged (PMC8814215). That is a weak test, since earlier calculations agree. A preprint's line scans find more La at two of HfO₂'s walls than in the domains (arXiv:2603.15041), and our mark, set beforehand, was that La paired with a vacancy binds by over 0.05 eV at more than half of the walls. It does so at four of the six that were calculated, one of them by only 0.07 eV, and the other two give no binding, since the vacancy hops. That too is weak, as it tests only a sign, and our rule for telling a hop was settled after those runs.", "doubts": ["Some of these results are doubtful; see the notes after them."], "frame": "The wall lies in the xy plane, with the domain A above it and B below, and a step moves it upwards, so that B grows. From the non-polar parent, A's cations are shifted against its anions towards +x, and B's towards −x, and at a 90° wall both towards +z as well. A row is a line of atoms along x.", "meanings": "The binding energy is how far the lowest of the wall's places lies below the defect deep in the domain that it prefers. It's about zero or negative for a defect that repels the wall. The highest climb is the largest rise from any place to a later one as the wall passes, where steps beyond those calculated are taken to have the clean barrier.", "binding_energy_eV": {"r²SCAN+rVV10": -0.004, "r²SCAN": -0.005, "PBEsol": -0.003, "LDA": -0.002, "HSE06": -0.005}, "energy_deep_in_B_less_that_deep_in_A_eV": {"r²SCAN+rVV10": 0.0, "r²SCAN": 0.0, "PBEsol": 0.0, "LDA": 0.0, "HSE06": 0.0}, "clean_wall's_barrier_eV": {"r²SCAN+rVV10": 0.86, "r²SCAN": 0.898, "PBEsol": 0.836, "LDA": 0.855, "HSE06": 0.973}, "barrier_of_the_step_through_the_defect_upwards_and_downwards_eV": {"r²SCAN+rVV10": [1.133, 0.755], "r²SCAN": [1.128, 0.789], "PBEsol": [1.171, 0.732], "LDA": [1.23, 0.741], "HSE06": [1.176, 0.848]}, "highest_climb_to_pass_the_defect_upwards_and_downwards_eV": {"r²SCAN+rVV10": [1.472, 1.472], "r²SCAN": [1.556, 1.556], "PBEsol": [1.324, 1.323], "LDA": [1.288, 1.288], "HSE06": [1.639, 1.638]}, "agreement": "Every method puts the defect's binding energy to the wall within 0.02 of zero. The methods agree on the sign of the barrier of the step through the defect, as the mean of its two directions, less the clean wall's, and span 70% of the largest value. The methods agree on the sign of the highest climb to pass the defect, in the harder direction, less the clean wall's barrier, and span 35% of the largest value.", "as_the_wall_passes": {"states": ["defect deep in A", "wall 8.9 Å below the defect", "top of band 1", "wall 3.8 Å below the defect", "top of band 2", "wall 1.3 Å above the defect", "top of band 3", "wall 6.3 Å above the defect", "defect deep in B"], "energies_eV": {"r²SCAN+rVV10": [0.0, 0.004, 0.987, 0.082, 1.215, 0.461, 1.472, 0.055, 0.0], "r²SCAN": [0.0, 0.005, 1.028, 0.089, 1.217, 0.428, 1.556, 0.056, 0.0], "PBEsol": [0.0, 0.003, 0.949, 0.067, 1.237, 0.505, 1.324, 0.047, 0.0], "LDA": [0.0, 0.002, 0.963, 0.058, 1.288, 0.546, 1.281, 0.043, 0.0], "HSE06": [0.0, 0.005, 1.106, 0.089, 1.266, 0.417, 1.639, 0.056, 0.0]}}, "in_r²SCAN+rVV10": {"clean_wall_energy_mJ_per_m2": -17, "single_domain": {"lattice_Å": {"a": 5.284, "b": 5.068, "c": 5.013}, "tensile_stress_GPa": {"a": 4.7, "b": 4.8, "c": 0.0}, "change_of_polarisation_as_the_wall_passes_by_Berry_phases_µC_per_cm2": 138.1}, "deep_in_A": {"Si in place of Hf": {"distances_to_the_nearest_counter_ions_Å": [1.72, 1.76, 1.78, 1.78, 1.92, 2.34, 2.94, 3.23], "Bader_charge": 3.29}, "furthest_move_of_a_host_atom": "O, by 0.63 Å"}, "deep_in_B": {"Si in place of Hf": {"distances_to_the_nearest_counter_ions_Å": [1.72, 1.76, 1.78, 1.79, 1.92, 2.34, 2.94, 3.23], "Bader_charge": 3.29}, "furthest_move_of_a_host_atom": "O, by 0.64 Å"}, "at_the_lowest_of_the_wall's_places": {"Si in place of Hf": {"distances_to_the_nearest_counter_ions_Å": [1.73, 1.77, 1.78, 1.78, 1.92, 2.34, 2.95, 3.23], "Bader_charge": 3.29}, "furthest_move_of_a_host_atom": "O, by 0.63 Å"}}, "from_the_last_filled_level_to_the_first_empty_one_on_the_k-mesh_deep_in_A_deep_in_B_and_at_the_lowest_place_eV": {"r²SCAN+rVV10": [4.8, 4.81, 4.78], "HSE06": [5.92, 5.93, 5.89], "with_the_walls_and_no_defect": {"r²SCAN+rVV10": 5.08, "HSE06": 6.22}}, "structure_in_r²SCAN+rVV10": {"about": "The atoms within 3.9 Å of the defect at the lowest of the wall's places, in Å from it.", "atoms": ["Si 0.000 0.000 0.000", "O 0.743 -0.925 -1.252", "O -1.539 0.388 -0.774", "O -0.796 -1.177 1.079", "O 1.279 0.537 1.122", "O 0.649 1.592 -0.847", "O -1.117 1.300 1.596", "O 1.610 -1.986 1.464", "Hf -2.341 2.206 0.209", "O -1.771 -2.227 -1.529", "Hf 2.464 2.089 0.086", "Hf -2.243 -0.374 2.482", "Hf -2.421 -0.413 -2.482", "O 3.415 0.476 -0.922", "Hf 2.546 -0.423 -2.488", "Hf 2.547 -0.413 2.511", "Hf 0.047 2.575 -2.539", "Hf 0.039 -2.745 -2.433", "Hf 0.092 2.672 2.610", "Hf 0.117 -2.744 2.538", "O 0.841 -0.945 3.581", "O 1.307 0.961 -3.489", "O 0.922 -3.640 -0.858", "O -1.712 3.122 -1.510", "O -1.206 1.196 -3.498"]}, "notes_on_the_results": {"doubts": ["Band 2 has more humps than its images resolve, so a lower form or path may have been missed."]}, "run_times": ["r²SCAN+rVV10 relaxation of the unit cell in our DFT code, with starts or steps proposed by the learned potential PET-MAD, and its Berry phases, 2 runs (12 atoms): 72 to 73 s each on 8 vCPUs (AMD EPYC).", "r²SCAN+rVV10 relaxations and elastic bands of a clean wall in our DFT code, with starts or steps proposed by the learned potential PET-MAD and a rough term for long-range fields (84 atoms): 1,926 s on 16 vCPUs (AMD EPYC).", "r²SCAN+rVV10 single points in our DFT code, with a search for lower electronic states, 3 runs (84 to 168 atoms): 652 to 1,743 s each on 16 vCPUs (AMD EPYC, Intel Xeon).", "r²SCAN+rVV10 relaxations and elastic bands of the clean wall in the defect's cell, in our DFT code, with starts or steps proposed by the learned potential PET-MAD (168 atoms): 4,374 s on 16 vCPUs (Intel Xeon).", "r²SCAN+rVV10 relaxations of the defect with the wall at one place, in our DFT code, with starts or steps proposed by the learned potential PET-MAD, 6 runs (168 atoms): 290 to 419 s each on 16 vCPUs (AMD EPYC, Intel Xeon).", "r²SCAN+rVV10 relaxations in our DFT code, where the defect's forms at the wall's places differed, from each other's (168 atoms): 1,483 s on 16 vCPUs (Intel Xeon).", "a search by the learned potential PET-MAD for forms of the defect with one anion moved far, and r²SCAN+rVV10 relaxations in our DFT code of any low ones, 6 runs: 90 to 146 s each on 16 vCPUs (AMD EPYC, Intel Xeon).", "r²SCAN+rVV10 elastic bands of one step of the wall, in our DFT code, with starts or steps proposed by the learned potential PET-MAD, 3 runs (168 atoms): 1,284 to 2,287 s each on 16 vCPUs (AMD EPYC, Intel Xeon).", "r²SCAN relaxation of the unit cell in our DFT code, with starts or steps proposed by the learned potential PET-MAD, and its Berry phases, 2 runs (12 atoms): 61 to 86 s each on 8 vCPUs (AMD EPYC).", "r²SCAN single points in our DFT code, with a search for lower electronic states, 2 runs (168 atoms): 1,174 to 2,268 s each on 16 vCPUs (AMD EPYC, Intel Xeon).", "PBEsol relaxation of the unit cell in our DFT code, with starts or steps proposed by the learned potential PET-MAD, and its Berry phases, 2 runs (12 atoms): 63 to 69 s each on 8 vCPUs (AMD EPYC).", "PBEsol single points in our DFT code, with a search for lower electronic states, 2 runs (168 atoms): 257 to 409 s each on 16 vCPUs (AMD EPYC, Intel Xeon).", "LDA relaxation of the unit cell in our DFT code, with starts or steps proposed by the learned potential PET-MAD, and its Berry phases, 2 runs (12 atoms): 55 to 124 s each on 8 vCPUs (AMD EPYC).", "LDA single points in our DFT code, with a search for lower electronic states, 2 runs (168 atoms): 244 to 428 s each on 16 vCPUs (AMD EPYC).", "HSE06 relaxation of the unit cell in our DFT code, with starts or steps proposed by the learned potential PET-MAD, 2 runs (12 atoms): 63 to 126 s each on 8 vCPUs (AMD EPYC).", "HSE06 single points in our DFT code, with a search for lower electronic states, 2 runs (168 atoms): 9,903 to 19,358 s each on 16 vCPUs (Intel Xeon)."]}